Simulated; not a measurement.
{"formula": "Zr6InGa", "space_group": "Pm-3", "property": "Bader charges", "method": {"name": "r²SCAN, with Bader's analysis of the density", "program": "our DFT code", "known_error": "In our tests on over 100 crystals, our DFT code's and VASP's mean charges of an element differed by 0.01 e in the median, and by about 0.3 e at most, in perchlorates, where our DFT code's match a calculation with all the electrons."}, "notes": ["A Bader charge is not an oxidation state: in a salt it's usually smaller, and in an alloy it also counts how the atoms share the space.", "Our own script averages the atoms' charges, and gives any maximum of the density on a bond between two like atoms of a non-metal or metalloid to those atoms.", "Electrons between the atoms, as in an electride, count as an atom's unless the density has a maximum there."], "caution": "The crystal's structure or ground state is in some doubt; see the notes after the results.", "values": {"mean_charges_e": {"Zr": 0.54, "In": -1.61, "Ga": -1.62}, "mean_basin_volumes_Å3": {"Zr": 19.8, "In": 28.4, "Ga": 26.1}}, "structure": {"cell": {"a": 5.575}, "sites": [["Zr", "6f", 0.253, 0, 0.5], ["In", "1a", 0, 0, 0], ["Ga", "1b", 0.5, 0.5, 0.5]], "relaxed_in": "r²SCAN", "starting_structure": "a calculated one from the Alexandria database"}, "ground_state": {"method": "r²SCAN", "program": "our DFT code", "energy_above_hull_meV_per_atom": 52, "magnetic_order": "none"}, "notes_on_the_results": {"notes": ["The remaining notes are on the crystal's structure and ground state.", "Another structure of this formula, one from Alexandria in space group P4/mmm, lies 26 meV per atom below the crystal."]}, "run_times": {"this_property": ["Our DFT code, r²SCAN single point with Bader charges (8 atoms, 500 k-points): 16 s on 4 vCPUs (Intel Xeon)."]}}